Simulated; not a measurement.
{"formula": "Pt2SnO6", "space_group": "C2/m", "property": "infrared spectrum", "method": {"name": "r²SCAN+rVV10, from the harmonic vibrations at Γ and the Born charges, with the response to a field in r²SCAN", "program": "dft", "known_error": "In our tests of r²SCAN on 200 measured infrared and Raman lines of 41 crystals, half of the frequencies were within 1.6% and nine in ten within 7%, soft ones worst, but no intensity was compared with a measurement."}, "notes": ["By symmetry, the optical modes are 8Ag + 4Bg, seen in Raman spectra alone; and 4Au + 8Bu, seen in infrared spectra alone.", "Only a few kinds of bond are examined in naming a mode's motion, so it may also stretch others.", "The lines are at their harmonic, transverse frequencies. Stability away from Γ wasn't calculated. Intensities are areas, averaged over directions and for a mole of the formula as it's written. A relative one has the largest as 100, and is null where symmetry forbids the line. Brackets give the direction of the field that is absorbed. Only the main shares of the kinetic energy are given.", "The values leave out spin–orbit coupling.", "The remaining notes are on the crystal's structure and ground state.", "In our tests on compounds of Rh, Ir, Pd, Pt or Au with oxygen or a halogen, the gap in r²SCAN+rVV10 was typically 30 to 50% narrower than HSE06's, which may itself be too wide."], "structure": {"cell": {"a": 12.331, "b": 3.149, "c": 5.572, "beta": 92}, "sites": [["Pt", "4i", 0.3331, 0, 0.6625], ["Sn", "2a", 0, 0, 0], ["O", "4i", 0.1658, 0, 0.1089], ["O", "4i", 0.1727, 0, 0.57], ["O", "4i", 0.4928, 0, 0.7556]], "relaxed_in": "r²SCAN+rVV10", "starting_structure": "a calculated one from the Alexandria database"}, "values": {"infrared_active_lines": 12, "strongest_line_cm-1": 535, "its_intensity_km_per_mol": 1812, "total_intensity_km_per_mol": 4633, "highest_polar_longitudinal_frequency_cm-1": 644, "lines": [{"frequency_cm-1": 76, "symmetry": "Bu (⊥ b)", "relative_intensity": 0, "raman_active": false, "kinetic_energy": "Sn 64%, Pt 21%, O 15%"}, {"frequency_cm-1": 111, "symmetry": "Ag", "relative_intensity": null, "raman_active": true, "kinetic_energy": "Pt 88%"}, {"frequency_cm-1": 151, "symmetry": "Au (∥ b)", "relative_intensity": 2, "raman_active": false, "kinetic_energy": "Sn 69%, Pt 21%"}, {"frequency_cm-1": 155, "symmetry": "Bg", "relative_intensity": null, "raman_active": true, "kinetic_energy": "Pt 89%"}, {"frequency_cm-1": 224, "symmetry": "Ag", "relative_intensity": null, "raman_active": true, "kinetic_energy": "Pt 86%"}, {"frequency_cm-1": 242, "symmetry": "Bu (⊥ b)", "relative_intensity": 6, "raman_active": false, "kinetic_energy": "Sn 69%, Pt 19%"}, {"frequency_cm-1": 421, "symmetry": "Bu (⊥ b)", "relative_intensity": 9, "raman_active": false, "kinetic_energy": "O 86%", "motion": "stretches Sn–O"}, {"frequency_cm-1": 460, "symmetry": "Bg", "relative_intensity": null, "raman_active": true, "kinetic_energy": "O 96%", "motion": "stretches Sn–O"}, {"frequency_cm-1": 478, "symmetry": "Ag", "relative_intensity": null, "raman_active": true, "kinetic_energy": "O 90%", "motion": "stretches Sn–O"}, {"frequency_cm-1": 494, "symmetry": "Bu (⊥ b)", "relative_intensity": 42, "raman_active": false, "kinetic_energy": "O 88%", "motion": "stretches Sn–O"}, {"frequency_cm-1": 496, "symmetry": "Au (∥ b)", "relative_intensity": 19, "raman_active": false, "kinetic_energy": "O 90%", "motion": "stretches Sn–O"}, {"frequency_cm-1": 515, "symmetry": "Ag", "relative_intensity": null, "raman_active": true, "kinetic_energy": "O 98%"}, {"frequency_cm-1": 521, "symmetry": "Bu (⊥ b)", "relative_intensity": 61, "raman_active": false, "kinetic_energy": "O 89%", "motion": "stretches Pt–O"}, {"frequency_cm-1": 526, "symmetry": "Ag", "relative_intensity": null, "raman_active": true, "kinetic_energy": "O 97%"}, {"frequency_cm-1": 535, "symmetry": "Au (∥ b)", "relative_intensity": 100, "raman_active": false, "kinetic_energy": "O 86%", "motion": "stretches Pt–O"}, {"frequency_cm-1": 542, "symmetry": "Bg", "relative_intensity": null, "raman_active": true, "kinetic_energy": "O 94%", "motion": "stretches Pt–O"}, {"frequency_cm-1": 561, "symmetry": "Bg", "relative_intensity": null, "raman_active": true, "kinetic_energy": "O 100%", "motion": "stretches Pt–O"}, {"frequency_cm-1": 561, "symmetry": "Bu (⊥ b)", "relative_intensity": 4, "raman_active": false, "kinetic_energy": "O 89%"}, {"frequency_cm-1": 562, "symmetry": "Ag", "relative_intensity": null, "raman_active": true, "kinetic_energy": "O 98%", "motion": "stretches Pt–O"}, {"frequency_cm-1": 564, "symmetry": "Au (∥ b)", "relative_intensity": 2, "raman_active": false, "kinetic_energy": "O 98%", "motion": "stretches Pt–O"}, {"frequency_cm-1": 574, "symmetry": "Ag", "relative_intensity": null, "raman_active": true, "kinetic_energy": "O 94%", "motion": "stretches Pt–O"}, {"frequency_cm-1": 579, "symmetry": "Bu (⊥ b)", "relative_intensity": 6, "raman_active": false, "kinetic_energy": "O 94%", "motion": "stretches Pt–O"}, {"frequency_cm-1": 590, "symmetry": "Ag", "relative_intensity": null, "raman_active": true, "kinetic_energy": "O 97%", "motion": "stretches Pt–O"}, {"frequency_cm-1": 606, "symmetry": "Bu (⊥ b)", "relative_intensity": 3, "raman_active": false, "kinetic_energy": "O 95%", "motion": "stretches Pt–O"}]}, "ground_state": {"method": "r²SCAN+rVV10", "program": "dft", "energy_above_hull_meV_per_atom": 116, "magnetic_order": "none"}, "notes_on_the_results": {"notes": ["The Born charges, as means over directions and each element's atoms, are 2.94 for Pt, 4.21 for Sn and −1.68 for O. A line's dipole needn't follow from the mean Born charges, since their principal values run from 0.98 to 4.50 for Pt, from 2.37 to 5.93 for Sn and from −2.90 to −0.57 for O."]}, "run_times": {"this_property": ["r²SCAN+rVV10 finite-difference Γ-point phonons with their ground state (9 atoms, 162 k-points): 49 s on 16 vCPUs (Intel Xeon).", "r²SCAN DFPT permittivity and Born charges with their ground state (9 atoms, 162 k-points, further k-points of its own for the field's response): 10 s on 16 vCPUs (AMD EPYC).", "Together these used 16 vCPU-minutes."]}}